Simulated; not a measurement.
{"film": "amorphous Ga–Zn oxide (Ga:Zn = 1:5)", "defect": "one added H", "method": "Plane-wave PAW DFT in VASP 6.6.1, with the potentials In_d, Ga_d_GW, Zn, O and H, at 450 eV, in a periodic amorphous cell of about 72 metal atoms, made self-consistent at the one k-point (¼, ¼, ¼). Each run begins with a rough one in PBEsol, which in a charged cell gives a BRMIX warning, as it starts from neutral atoms. Every run is a single point at a structure that r²SCAN relaxed in our DFT code, in a cell that a learned potential had quenched. A defect's structure is a minimum from a search about one site. It needn't be the lowest there, nor its charge the stable one. The cell has one defect for about 100 O, and a uniform background cancels any charge. Its O are matched to the perfect film's by the least movement, which also names any vacant site, and a distance from the defect is from the nearest of that site and its H. r²SCAN and LAK are meta-GGAs, and HSE06 is a screened hybrid. A shift is a core electron's binding energy, as XPS sees it, less its element's mean in the perfect cell. An initial-state shift has no hole, and is that of the depth of r²SCAN's 1s level, for the metals too. A shift with the hole comes from the cost in total energy of taking an electron from one atom's O 1s, In 3d, Ga 2p or Zn 2p shell and out of the cell, while the valence electrons relax, without spin, and the atoms and the other core electrons are held. That cost less the 1s level's depth is set against its mean over eight O, or two atoms of that metal, drawn at random from the perfect cell, and the difference is added to the initial-state shift. A defect's cell is aligned with the perfect one on the levels of the half of the atoms that lie furthest from the defect. The atoms described are any hydroxyl's O, the nearest metal to any H on metal and, where electrons are trapped, the nearby metal or pair of metals whose spheres gain most s electrons in r²SCAN. Beside an H, those must also match the metals that hold the electrons in our DFT code. If that leaves no O or no metal, the most changed one is added, which is that within 4 Å whose 1s level the defect moves most, up or down. In, Ga and Zn count as bonded to O within 2.65, 2.35 and 2.5 Å, and to H within 2.45, 2.2 and 2.25, and H to O within 1.3.", "film's_making": "The film is modelled by 7 cubic, periodic and stoichiometric cells of 150 atoms, with no surface and no hydrogen of their own. A learned potential cooled each from a melt, at 30 K/ps from 1,900 to 700 K, at no pressure. Most compositions were cooled more slowly, but those like this one then tend to crystallise. 1 more of this film's cells was dropped for beginning to crystallise. r²SCAN relaxed the cells to zero pressure, though a cube keeps a shear stress of about 1 GPa, and aged them: it put a vacancy (neutral, and +2) or a proton at each O, or a hydride beside each metal atom, relaxed, undid that and relaxed again, and kept any form that was over 0.04 eV lower with no O–O or metal–metal bond. A wider search can still find lower ones. A sputtered or ALD film isn't made so, and its structure may differ.", "known_errors": "An initial-state shift can have the wrong sign beside a defect: in our first 450 or so defects, r²SCAN's hole added 0.4 to 1.0 eV at a hydroxyl, and took 0.3 to 1.0 eV from a metal with trapped electrons, 0.2 ± 0.1 from a hydride's metal and 0.1 ± 0.2 from an O beside a vacancy. Beside a charged defect that was alone, with no free carriers, the shifts would be roughly 0.2 eV higher for each positive charge and lower for each negative one, which can be 100% of them, and that isn't added. The few drawn atoms leave the zero of the shifts with a hole unsure by about 0.04 eV, or 8% of a shift of 0.5 eV. In five defects' cells, a cutoff of 600 eV or four k-points moved r²SCAN's shifts by at most 0.01 eV, or 2% of their mean size. Between gases, such shifts were within about 5% of those of PySCF with all electrons, though each metal had only two or three gases. No larger cell was tried, and no second code has repeated a film.", "lab_check": "Against hydroxyls' measured O 1s shifts in eight crystalline hydroxides and oxyhydroxides, r²SCAN's were 14% (0.16 eV) off on average, mostly too small, which passes our bar of 25%. LAK's and HSE06's were 12% off. In amorphous InGaZnO₄, ZnGa₂O₄ and ZnAl₂O₄, seven separations of O 1s from a metal's line, less the same in that metal's own oxide, were 92% (0.23 eV) off in r²SCAN, which misses that bar, though the sources themselves scatter by 0.1 to 0.3 eV. The shifts of metal–metal bonds in GaSe and InSe had the right sign and were 33% too small, but are too few for a test. No shift at a vacancy or a hydride was checked.", "series": "XPS shifts: added H atoms in amorphous Ga–Zn oxide (Ga:Zn = 1:5)", "cell": {"name": "cell 5, site 116", "atoms_with_no_defect": "Ga12 Zn60 O78", "side_Å": 12.34, "film's_density_g/cm³": 5.27}, "charge": "−1", "hydrogen_is": "H on metal", "atoms_within_4_Å_of_the_defect_or_described_below,_by_their_numbers_in_this_cell,_xyz_in_Å": "H 150: 0.00 0.00 0.00; Zn 59: 1.16 -0.04 -1.23; Zn 49: -0.56 -1.70 0.93; Zn 24: -1.34 -0.55 -1.88; Zn 57: 1.19 0.47 2.16; O 96: -0.70 -2.36 -0.89; O 126: 0.58 2.22 1.41; O 114: 1.01 -1.47 2.05; Zn 33: 0.54 2.78 -0.43; O 146: 2.18 1.61 -1.00; O 99: 0.13 0.06 -2.91; O 116: -2.40 -0.99 1.41; O 134: 2.33 -1.55 -0.96; O 108: -2.61 0.81 -1.22; Zn 68: -2.85 0.83 0.67; Zn 64: 2.66 -1.81 0.90; O 115: 3.15 0.09 1.51; O 92: -0.40 2.76 -2.19; O 147: -2.17 1.71 2.26; Ga 5: 3.40 1.59 0.37; Ga 6: -0.93 3.03 2.18; Zn 21: -2.23 -0.03 3.27", "about_this_form": ["This form came from a search for H on metal, which usually isn't the lowest at this charge: in r²SCAN a hydroxyl beside a metal–metal bond is often lower."], "atoms": [{"line": "O 1s of atom 96", "is": "the most changed O within 4 Å", "neighbours_(and_how_many_O_each_metal_has)": "Ga at 1.89 Å (4 O), Zn at 1.94 Å (4 O), Zn at 2.05 Å (4 O), Zn at 2.16 Å (4 O)", "from_the_defect_Å": 2.61, "in_the_perfect_film": "Ga at 1.92 Å (4 O), Zn at 1.93 Å (4 O), Zn at 2.10 Å (4 O), Zn at 2.13 Å (4 O)", "moved_from_there_Å": 0.13, "initial-state_shift_in_r²SCAN_eV": -0.13, "of_which_the_change_from_the_perfect_film_eV": -0.32, "shift_with_the_hole_eV": {"r²SCAN": -0.16, "LAK": -0.17, "HSE06": -0.17}}, {"line": "Zn 2p of atom 59", "is": "the nearest metal to an H on metal", "neighbours": "O at 1.93, 1.95 and 1.97 Å; H at 1.69 Å; nearest metal Zn at 2.63 Å", "from_the_defect_Å": 1.69, "in_the_perfect_film": "O at 1.91, 1.91, 1.91 and 2.40 Å; nearest metal Ga at 2.73 Å", "moved_from_there_Å": 0.91, "initial-state_shift_in_r²SCAN_eV": 0.14, "of_which_the_change_from_the_perfect_film_eV": -0.15, "shift_with_the_hole_eV": {"r²SCAN": -0.17, "LAK": -0.21, "HSE06": -0.19}}], "other_atoms_within_4_Å": {"columns": "the atom (and its neighbours), its distance from the defect in Å, its initial-state shift in r²SCAN, and the change in that from the perfect film, in eV", "rows": ["Zn 49 (4 O and 1 H, was 4 O) 2.02 -0.08 -0.10", "Zn 24 (4 O) 2.37 0.02 -0.02", "Zn 57 (4 O) 2.51 0.47 0.11", "O 126 (GaZn3, was GaZn2) 2.70 0.08 0.11", "O 114 (GaZn3) 2.72 0.43 -0.18", "Zn 33 (4 O) 2.86 0.03 0.03", "O 146 (GaZn3) 2.89 0.03 -0.29", "O 99 (Zn4) 2.92 -0.22 -0.10", "O 116 (GaZn3) 2.95 0.01 -0.04", "O 134 (GaZn2) 2.96 -0.21 -0.11", "O 108 (Zn4) 2.99 -0.05 -0.08", "Zn 68 (4 O) 3.04 -0.20 0.02", "Zn 64 (4 O) 3.34 0.05 0.04", "O 115 (GaZn3) 3.49 0.49 -0.06", "O 92 (Zn4) 3.55 -0.45 -0.01", "O 147 (GaZn2) 3.57 -0.27 0.11", "Ga 5 (4 O) 3.77 -0.08 -0.18", "Ga 6 (4 O) 3.84 -0.10 0.06", "Zn 21 (5 O) 3.96 -0.32 0.05"]}, "initial-state_shifts_in_r²SCAN_of_the_cell's_78_O": {"mean_change_from_the_perfect_film_of_the_11_within_4_Å_eV": -0.09, "greatest_eV": {"here": 0.83, "at_the_same_sites_in_the_perfect_film": 0.86}, "number_over_+0.8_eV": {"here": 1, "at_the_same_sites_in_the_perfect_film": 2}}, "rough_addition_to_the_shifts_beside_the_defect_if_it_were_alone,_with_no_background_or_free_carriers,_as_a_point_charge_in_the_film's_calculated_static_permittivity_eV": -0.24, "mean_seconds_for_one_hole_on_16_vCPUs,_with_the_last_two_starting_from_r²SCAN's_orbitals": {"the start in PBEsol": 165, "r²SCAN": 200, "LAK": 239, "HSE06": 1836}, "run_times": ["r²SCAN ground state, with core levels and field gradients, in VASP, 2 runs (150 to 151 atoms): 389 to 395 s each on 16 vCPUs (AMD EPYC).", "single points with a core hole in r²SCAN, then LAK, then HSE06, in VASP, 2 runs (151 atoms): 1,831 to 3,053 s each on 16 vCPUs (AMD EPYC, Intel Xeon).", "LAK ground state, with core levels and field gradients, in VASP (151 atoms): 700 s on 16 vCPUs (Intel Xeon).", "HSE06 ground state, with core levels and field gradients, in VASP (151 atoms): 2,826 s on 16 vCPUs (Intel Xeon)."]}